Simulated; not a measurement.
{"series": "the reactions of one O vacancy (at O238, a vacancy of O) in a stack of amorphous HfO₂ on amorphous InGaZnO₄, by the reagent", "what_changes": "the reagent", "about": "These values are gathered from the members' own records, and the series may have further members that aren't given here. A pair of members is compared in the methods that have both. The methods disagree on it if two put it in opposite orders, each by more than any stated margin, and it's otherwise too close to tell if one is within that margin. Signs are counted likewise. A percentage is null where the mean size is within the margin. Agreement between methods doesn't show that they're right.", "quantities": [{"quantity": "the barrier from the start, in eV", "methods_and_checks": [{"for": ["H that leaves", "a proton that strips its H"], "about": "Plane-wave PAW DFT, with waves that fade out about a cutoff of 510 eV and end at 561, the one k-point (¼, ¼, ¼) and 0.01 eV of Gaussian smearing. A learned potential proposed each route, and r²SCAN and HSE06 each relaxed its ends and its elastic band, unless a member's note says otherwise. The other hybrids are single points on HSE06's path, and the other functionals on r²SCAN's. Each member has its own lowest route, so the partner atoms can differ, as well as what the series changes. A route has a start and an end. Each is this route's own local minimum, with the reactants or the products side by side, and their lowest form can lie well under it. Against 10 measured activation energies of H₂'s reaction with dangling bonds and of the H's loss, with zero-point terms, HSE06 was 0.35 eV off on average (16% of their size). That missed our marks, but beat predicting no change between like cases. The others' mean misses were: HISS 0.36 eV (17%), r²SCAN 0.39 eV (18%). At the Si and Ge of a channel, its barriers counted from H₂ in the gas were on average 0.33 eV too low (21%), and its energies to free an H atom 0.48 eV too high (18%). Some of the measured barriers count from H₂ dissolved in the oxide, which could move that first error by 0.1 eV (6%) either way. Those are all in Si, SiGe, SiC or SiO₂, and no other material's, passivant's or step's energy was checked."}, {"for": ["H₂"], "about": "Plane-wave PAW DFT, with waves that fade out about a cutoff of 510 eV and end at 561, the one k-point (¼, ¼, ¼) and 0.01 eV of Gaussian smearing. A learned potential proposed each route, and r²SCAN and HSE06 each relaxed its ends and its elastic band, unless a member's note says otherwise. The other hybrids are single points on HSE06's path, and the other functionals on r²SCAN's. Each member has its own lowest route, so the partner atoms can differ, as well as what the series changes. A route has a start and an end. Each is this route's own local minimum, with the reactants or the products side by side, and their lowest form can lie well under it. A site alone was relaxed once from the clean stack's structure, with no search for lower forms. Against 10 measured activation energies of H₂'s reaction with dangling bonds and of the H's loss, with zero-point terms, HSE06 was 0.35 eV off on average (16% of their size). That missed our marks, but beat predicting no change between like cases. The others' mean misses were: HISS 0.36 eV (17%), r²SCAN 0.39 eV (18%). At the Si and Ge of a channel, its barriers counted from H₂ in the gas were on average 0.33 eV too low (21%), and its energies to free an H atom 0.48 eV too high (18%). Some of the measured barriers count from H₂ dissolved in the oxide, which could move that first error by 0.1 eV (6%) either way. Those are all in Si, SiGe, SiC or SiO₂, and no other material's, passivant's or step's energy was checked."}], "members": [{"member": "H that leaves", "note": "The step is H in the O vacancy → the vacancy + H on a nearby anion, in a cell of charge +1. In r²SCAN another route's end, with the products placed otherwise, lies 0.31 eV under this one's, so the barrier from there is that much higher. The two paths differ in whether Zn52–O96, Zn53–O99 and Zn53–O67 change, so some of the functionals' spread may come from that.", "HSE06": 1.5, "HISS": 1.68, "r²SCAN": 1.51}, {"member": "H₂", "note": "The step is the O vacancy + H₂ → 2 H on its cations. In HSE06 and r²SCAN the start's H₂ is stretched, so it is bound to the site and not free. In r²SCAN the start lies under 0.03 eV below the top, and so is hardly a minimum. In r²SCAN another route's start, with the reactants placed otherwise, lies 0.23 eV under this one's, so the barrier from there is that much higher. The two paths differ in whether Zn46–H261 changes, so some of the functionals' spread may come from that.", "HSE06": 0.07, "HISS": 0.08, "r²SCAN": 0.02, "r²SCAN+rVV10": 0.03, "RPBE": 0.07}, {"member": "a proton that strips its H", "note": "The step is H in the O vacancy + H on a nearby anion → the vacancy + H₂, in a cell of charge +2. In r²SCAN another route's start, with the reactants placed otherwise, lies 0.68 eV under this one's, so the barrier from there is that much higher.", "HSE06": 0.62, "HISS": 0.7, "r²SCAN": 0.48}], "agreement": {"margin": 0.05, "all methods": {"on_each_member's_sign": {"agree": 2, "disagree": 0, "too_close_to_tell": 1}, "on_each_pair's_order": {"agree": 3, "disagree": 0}}, "HISS against HSE06": {"on_each_member's_sign": {"agree": 3, "disagree": 0}, "on_each_pair's_order": {"agree": 3, "disagree": 0}, "mean_difference": 0.09, "mean_absolute_difference_as_percent_of_the_mean_size": 12.3, "mean_absolute_difference_in_changes_between_members_as_percent_of_their_mean_size": 11.9}, "r²SCAN against HSE06": {"on_each_member's_sign": {"agree": 2, "disagree": 0, "too_close_to_tell": 1}, "on_each_pair's_order": {"agree": 3, "disagree": 0}, "mean_difference": -0.06, "mean_absolute_difference_as_percent_of_the_mean_size": 9.1, "mean_absolute_difference_in_changes_between_members_as_percent_of_their_mean_size": 10.5}}}, {"quantity": "the reverse barrier, in eV", "methods_and_checks": [{"for": ["H that leaves", "a proton that strips its H"], "about": "Plane-wave PAW DFT, with waves that fade out about a cutoff of 510 eV and end at 561, the one k-point (¼, ¼, ¼) and 0.01 eV of Gaussian smearing. A learned potential proposed each route, and r²SCAN and HSE06 each relaxed its ends and its elastic band, unless a member's note says otherwise. The other hybrids are single points on HSE06's path, and the other functionals on r²SCAN's. Each member has its own lowest route, so the partner atoms can differ, as well as what the series changes. A route has a start and an end. Each is this route's own local minimum, with the reactants or the products side by side, and their lowest form can lie well under it. Against 10 measured activation energies of H₂'s reaction with dangling bonds and of the H's loss, with zero-point terms, HSE06 was 0.35 eV off on average (16% of their size). That missed our marks, but beat predicting no change between like cases. The others' mean misses were: HISS 0.36 eV (17%), r²SCAN 0.39 eV (18%). At the Si and Ge of a channel, its barriers counted from H₂ in the gas were on average 0.33 eV too low (21%), and its energies to free an H atom 0.48 eV too high (18%). Some of the measured barriers count from H₂ dissolved in the oxide, which could move that first error by 0.1 eV (6%) either way. Those are all in Si, SiGe, SiC or SiO₂, and no other material's, passivant's or step's energy was checked."}, {"for": ["H₂"], "about": "Plane-wave PAW DFT, with waves that fade out about a cutoff of 510 eV and end at 561, the one k-point (¼, ¼, ¼) and 0.01 eV of Gaussian smearing. A learned potential proposed each route, and r²SCAN and HSE06 each relaxed its ends and its elastic band, unless a member's note says otherwise. The other hybrids are single points on HSE06's path, and the other functionals on r²SCAN's. Each member has its own lowest route, so the partner atoms can differ, as well as what the series changes. A route has a start and an end. Each is this route's own local minimum, with the reactants or the products side by side, and their lowest form can lie well under it. A site alone was relaxed once from the clean stack's structure, with no search for lower forms. Against 10 measured activation energies of H₂'s reaction with dangling bonds and of the H's loss, with zero-point terms, HSE06 was 0.35 eV off on average (16% of their size). That missed our marks, but beat predicting no change between like cases. The others' mean misses were: HISS 0.36 eV (17%), r²SCAN 0.39 eV (18%). At the Si and Ge of a channel, its barriers counted from H₂ in the gas were on average 0.33 eV too low (21%), and its energies to free an H atom 0.48 eV too high (18%). Some of the measured barriers count from H₂ dissolved in the oxide, which could move that first error by 0.1 eV (6%) either way. Those are all in Si, SiGe, SiC or SiO₂, and no other material's, passivant's or step's energy was checked."}], "members": [{"member": "H that leaves", "note": "The step is H in the O vacancy → the vacancy + H on a nearby anion, in a cell of charge +1. In r²SCAN another route's end, with the products placed otherwise, lies 0.31 eV under this one's, so the barrier from there is that much higher. The two paths differ in whether Zn52–O96, Zn53–O99 and Zn53–O67 change, so some of the functionals' spread may come from that.", "HSE06": 0.53, "HISS": 0.58, "r²SCAN": 0.39}, {"member": "H₂", "note": "The step is the O vacancy + H₂ → 2 H on its cations. In HSE06 and r²SCAN the start's H₂ is stretched, so it is bound to the site and not free. In r²SCAN the start lies under 0.03 eV below the top, and so is hardly a minimum. In r²SCAN another route's start, with the reactants placed otherwise, lies 0.23 eV under this one's, so the barrier from there is that much higher. The two paths differ in whether Zn46–H261 changes, so some of the functionals' spread may come from that.", "HSE06": 0.71, "HISS": 0.94, "r²SCAN": 0.63, "r²SCAN+rVV10": 0.61, "RPBE": 0.39}, {"member": "a proton that strips its H", "note": "The step is H in the O vacancy + H on a nearby anion → the vacancy + H₂, in a cell of charge +2. In r²SCAN another route's start, with the reactants placed otherwise, lies 0.68 eV under this one's, so the barrier from there is that much higher.", "HSE06": 0.23, "HISS": 0.27, "r²SCAN": 0.24}], "agreement": {"margin": 0.05, "all methods": {"on_each_member's_sign": {"agree": 3, "disagree": 0}, "on_each_pair's_order": {"agree": 3, "disagree": 0}}, "HISS against HSE06": {"on_each_member's_sign": {"agree": 3, "disagree": 0}, "on_each_pair's_order": {"agree": 3, "disagree": 0}, "mean_difference": 0.107, "mean_absolute_difference_as_percent_of_the_mean_size": 21.8, "mean_absolute_difference_in_changes_between_members_as_percent_of_their_mean_size": 39.6}, "r²SCAN against HSE06": {"on_each_member's_sign": {"agree": 3, "disagree": 0}, "on_each_pair's_order": {"agree": 3, "disagree": 0}, "mean_difference": -0.07, "mean_absolute_difference_as_percent_of_the_mean_size": 15.6, "mean_absolute_difference_in_changes_between_members_as_percent_of_their_mean_size": 31.2}}}, {"quantity": "the reaction energy, in eV", "methods_and_checks": [{"for": ["H that leaves", "a proton that strips its H"], "about": "Plane-wave PAW DFT, with waves that fade out about a cutoff of 510 eV and end at 561, the one k-point (¼, ¼, ¼) and 0.01 eV of Gaussian smearing. A learned potential proposed each route, and r²SCAN and HSE06 each relaxed its ends and its elastic band, unless a member's note says otherwise. The other hybrids are single points on HSE06's path, and the other functionals on r²SCAN's. Each member has its own lowest route, so the partner atoms can differ, as well as what the series changes. A route has a start and an end. Each is this route's own local minimum, with the reactants or the products side by side, and their lowest form can lie well under it. Against 10 measured activation energies of H₂'s reaction with dangling bonds and of the H's loss, with zero-point terms, HSE06 was 0.35 eV off on average (16% of their size). That missed our marks, but beat predicting no change between like cases. The others' mean misses were: HISS 0.36 eV (17%), r²SCAN 0.39 eV (18%). At the Si and Ge of a channel, its barriers counted from H₂ in the gas were on average 0.33 eV too low (21%), and its energies to free an H atom 0.48 eV too high (18%). Some of the measured barriers count from H₂ dissolved in the oxide, which could move that first error by 0.1 eV (6%) either way. Those are all in Si, SiGe, SiC or SiO₂, and no other material's, passivant's or step's energy was checked."}, {"for": ["H₂"], "about": "Plane-wave PAW DFT, with waves that fade out about a cutoff of 510 eV and end at 561, the one k-point (¼, ¼, ¼) and 0.01 eV of Gaussian smearing. A learned potential proposed each route, and r²SCAN and HSE06 each relaxed its ends and its elastic band, unless a member's note says otherwise. The other hybrids are single points on HSE06's path, and the other functionals on r²SCAN's. Each member has its own lowest route, so the partner atoms can differ, as well as what the series changes. A route has a start and an end. Each is this route's own local minimum, with the reactants or the products side by side, and their lowest form can lie well under it. A site alone was relaxed once from the clean stack's structure, with no search for lower forms. Against 10 measured activation energies of H₂'s reaction with dangling bonds and of the H's loss, with zero-point terms, HSE06 was 0.35 eV off on average (16% of their size). That missed our marks, but beat predicting no change between like cases. The others' mean misses were: HISS 0.36 eV (17%), r²SCAN 0.39 eV (18%). At the Si and Ge of a channel, its barriers counted from H₂ in the gas were on average 0.33 eV too low (21%), and its energies to free an H atom 0.48 eV too high (18%). Some of the measured barriers count from H₂ dissolved in the oxide, which could move that first error by 0.1 eV (6%) either way. Those are all in Si, SiGe, SiC or SiO₂, and no other material's, passivant's or step's energy was checked."}], "members": [{"member": "H that leaves", "note": "The step is H in the O vacancy → the vacancy + H on a nearby anion, in a cell of charge +1. In r²SCAN another route's end, with the products placed otherwise, lies 0.31 eV under this one's, so the barrier from there is that much higher. The two paths differ in whether Zn52–O96, Zn53–O99 and Zn53–O67 change, so some of the functionals' spread may come from that.", "HSE06": 0.97, "HISS": 1.1, "r²SCAN": 1.11}, {"member": "H₂", "note": "The step is the O vacancy + H₂ → 2 H on its cations. In HSE06 and r²SCAN the start's H₂ is stretched, so it is bound to the site and not free. In r²SCAN the start lies under 0.03 eV below the top, and so is hardly a minimum. In r²SCAN another route's start, with the reactants placed otherwise, lies 0.23 eV under this one's, so the barrier from there is that much higher. The two paths differ in whether Zn46–H261 changes, so some of the functionals' spread may come from that.", "HSE06": -0.64, "HISS": -0.86, "r²SCAN": -0.6, "r²SCAN+rVV10": -0.58, "RPBE": -0.32}, {"member": "a proton that strips its H", "note": "The step is H in the O vacancy + H on a nearby anion → the vacancy + H₂, in a cell of charge +2. In r²SCAN another route's start, with the reactants placed otherwise, lies 0.68 eV under this one's, so the barrier from there is that much higher.", "HSE06": 0.39, "HISS": 0.42, "r²SCAN": 0.24}], "agreement": {"margin": 0.05, "all methods": {"on_each_member's_sign": {"agree": 3, "disagree": 0}, "on_each_pair's_order": {"agree": 3, "disagree": 0}}, "HISS against HSE06": {"on_each_member's_sign": {"agree": 3, "disagree": 0}, "on_each_pair's_order": {"agree": 3, "disagree": 0}, "mean_difference": -0.02, "mean_absolute_difference_as_percent_of_the_mean_size": 19.0, "mean_absolute_difference_in_changes_between_members_as_percent_of_their_mean_size": 21.7}, "r²SCAN against HSE06": {"on_each_member's_sign": {"agree": 3, "disagree": 0}, "on_each_pair's_order": {"agree": 3, "disagree": 0}, "mean_difference": 0.01, "mean_absolute_difference_as_percent_of_the_mean_size": 16.5, "mean_absolute_difference_in_changes_between_members_as_percent_of_their_mean_size": 18.0}}}]}